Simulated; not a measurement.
{"formula": "BaGa4Se7", "space_group": "Pc", "property": "the gap's shift by zero-point motion and by warming, and its slope", "method": {"name": "the gap with temperature, starting from the crystal as relaxed in r²SCAN+rVV10", "program": "VASP 6.6.1; our DFT code; the learned potential PET-OMAD; the learned potential PET-MAD", "settings": {"functional": "r2SCAN"}, "run_in": "r²SCAN", "in_general": "Second-order perturbation theory (Allen, Heine and Cardona, non-adiabatic) shifts the ground state's band edges by PBEsol's or r²SCAN's harmonic phonons, corrected for long polar waves. Thermal expansion comes from a learned potential, which relaxes the crystal itself, and its effect from the ground state's method. Anharmonicity, spin–orbit coupling and excitons are omitted. PBE's zero-point shifts mostly lie within 25% of measured ones (Miglio and others, 2020), and slopes are usually too gentle. A run that names no functional takes r²SCAN where the tool allows that for the crystal, and otherwise PBEsol. In our tests on 15 crystals, r²SCAN's zero-point shifts were 40% over measured ones at the median. PBEsol's shifts are ABINIT's or Quantum ESPRESSO 7.5's, with our own pseudopotentials. r²SCAN's are VASP's, from displaced supercells. Our scripts join the sums and work out α, the expansion, supercells' force constants and, outside ABINIT, the longest waves."}, "caution": "Some of these results are doubtful; see the notes after them.", "structure": {"cell": {"a": 7.648, "b": 6.523, "c": 14.711, "beta": 121.09}, "sites": [["Ba", "2a", 0, 0.1457, 0], ["Ga", "2a", 0.0737, 0.3431, 0.3194], ["Ga", "2a", 0.3287, 0.1359, 0.8219], ["Ga", "2a", 0.558, 0.3351, 0.3059], ["Ga", "2a", 0.5669, 0.4896, 0.0471], ["Se", "2a", 0.2387, 0.3928, 0.5048], ["Se", "2a", 0.2366, 0.481, 0.7373], ["Se", "2a", 0.4673, 0.0097, 0.2231], ["Se", "2a", 0.5622, 0.1339, 0.0082], ["Se", "2a", 0.7492, 0.4696, 0.7429], ["Se", "2a", 0.7826, 0.3514, 0.4929], ["Se", "2a", 0.9968, 0.0041, 0.7672]], "relaxed_in": "r²SCAN+rVV10", "starting_structure": "a measured one from the Crystallography Open Database"}, "values": {"zero-point_shift_of_the_gap_with_r²SCAN's_phonons_in_meV": null, "shift_of_the_gap_at_300_K_from_the_static_crystal's_with_r²SCAN's_phonons_in_meV": null, "change_of_the_gap_with_temperature_near_300_K_with_r²SCAN's_phonons_in_meV/K": null, "change_of_the_gap_with_temperature_near_300_K_at_a_fixed_lattice_with_r²SCAN's_phonons_in_meV/K": null, "zero-point_shift_of_the_gap_at_a_fixed_lattice_with_r²SCAN's_phonons_in_meV": null, "shift_of_the_gap_at_300_K_at_a_fixed_lattice_with_r²SCAN's_phonons_in_meV": null, "band_gap_at_300_K_with_r²SCAN's_phonons_in_eV": null, "Fröhlich_coupling_α_of_the_more_strongly_coupled_carrier_with_r²SCAN's_phonons": null}, "notes_on_the_results": {"notes": ["The gap with temperature, by the non-adiabatic theory of Allen, Heine and Cardona in VASP, with r²SCAN's electrons and harmonic phonons in the ground state's own cell: not settled. In r²SCAN a phonon branch is imaginary or nearly so between the wave vectors that were calculated. Either the crystal is close to a distortion or the interpolation fails, and harmonic averages can't be trusted. What was calculated follows, but may be far off, and counts as no value. Between the ground state's band edges this calculation has a gap of 2.13 eV.", "At a fixed lattice, zero-point motion moves the valence edge (at Γ) by +68 meV and the conduction edge (at Γ) by −50, and so the gap by −119. At 300 K these are +197, −161 and −358 meV.", "For comparison, the long-range field of polar phonons alone would bind a hole by 38 meV (α = 2.5, with ⟨√m⟩² = 0.85 electron masses), and an electron by 19 meV (α = 1.2, with ⟨√m⟩² = 0.22 electron masses). That is Fröhlich's αħω, with ε∞ = 6.4, ε₀ = 13.4 and a mean polar phonon of 16 meV. The Born charges and ε∞ are by perturbation theory in our DFT code, with r²SCAN.", "The phonons' mean energy is 19 meV. The atoms' root mean square displacements along one axis at 0 and 300 K are, in pm: Ga 4.5 and 12.1; Se 4.8 and 14.9; Ba 5.8 and 24.1.", "The crystal distorts, or has imaginary modes at rest or under a slight strain, in the learned potential PET-OMAD, which relaxes the structure in place of DFT. The thermal expansion is left out, since in the learned potential PET-MAD, which relaxes the structure in place of DFT, some modes change so steeply with strain that the approximation fails by 300 K, as it does near a soft mode or in a very anharmonic crystal. Taken at face value it gives a mean linear coefficient of 10.6 × 10⁻⁶/K.", "Without the expansion there are no totals. At a fixed lattice, the gap changes by −0.985 meV/K near 300 K. None of these shifts is settled.", "The phonons were calculated in one supercell, of 96 atoms and with one wave vector for its electrons, and interpolated to a mesh of 10×12×6, with a correction for longer polar waves. Halving that mesh moves the shifts at 0 and 300 K by 29 and 12 meV, and the slope by 0.07 meV/K. The sum's broadening, of 20 meV, makes the polar phonons' part of the slope a tenth or two too steep. The interpolation has the atoms' dipoles but not their quadrupoles, which overstates the piezoelectric coupling to sound, and can steepen the gap's fall by a few hundredths of a meV/K. Some phonons come out imaginary or next to zero from the interpolation, and the imaginary ones are left out. Ba moves so far that anharmonicity, which is left out, probably matters at 300 K.", "A second run, in a wider supercell, could outlast the 20 hours that a run is given here."]}, "run_times": {"this_calculation": ["Our DFT code, r²SCAN single point (24 atoms, 24 k-points): 46 s on 4 vCPUs (Intel Xeon).", "Our DFT code, r²SCAN DFPT permittivity and Born charges with their ground state (24 atoms, 24 k-points, further k-points of its own for the field's response): 6.2 min on 16 vCPUs (Intel Xeon).", "The learned potential PET-OMAD, relaxation, and quasi-harmonic phonons in supercells (24-atom unit cell): 3.4 min on 16 vCPUs (AMD EPYC).", "The learned potential PET-MAD, relaxation, and quasi-harmonic phonons in supercells (24-atom unit cell): 3.6 min on 16 vCPUs (AMD EPYC).", "Our DFT code, r²SCAN+rVV10 single point with band energies, 3 runs (24 atoms, 18 k-points): from 9 s (bands at 5 k-points) to 43 s (bands at 14 k-points) on 16 vCPUs, summing to 61 s."]}}